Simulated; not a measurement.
{"formula": "Ba4Au2AsP", "space_group": "P2/m", "property": "band gap", "method": {"name": "HSE06, without phonons or spin–orbit coupling, but for the values that name the coupling", "program": "dft", "known_error": "In our tests on 150 semiconductors to which it gave 1 to 4 eV, HSE06 missed the measured gap by 0.3 eV on average, and was up to about 1 eV too narrow in ionic ones."}, "notes": ["The change that spin–orbit coupling makes to the gap is from HSE06 made self-consistent with it.", "In our tests on 16 gaps under 4 eV, HSE06 with the coupling was 0.2 eV narrower than measured on average, and it can be 1 eV narrower in an ionic crystal.", "Coordinates of k are in the reciprocal axes of the conventional cell."], "values": {"band_gap_eV": 1.05, "gap_type": "indirect, but nearly direct", "valence_top_at": "zone-boundary point k = (0.5, 0, 0)", "conduction_bottom_at": "zone-boundary point k = (0, 0.5, 0.5)", "least_direct_gap_eV": 1.08, "least_direct_gap_at": "zone-boundary point k = (0.5, 0, 0)", "band_gap_with_spin_orbit_eV": 0.94, "least_direct_gap_with_spin_orbit_eV": 0.96}, "structure": {"cell": {"a": 7.964, "b": 4.74, "c": 8.211, "beta": 110.1}, "sites": [["Ba", "2m", 0.2737, 0, 0.7541], ["Ba", "2n", 0.2749, 0.5, 0.2619], ["Au", "1a", 0, 0, 0], ["Au", "1f", 0, 0.5, 0.5], ["As", "1e", 0.5, 0.5, 0], ["P", "1g", 0.5, 0, 0.5]], "relaxed_in": "r²SCAN+rVV10", "starting_structure": "a calculated one from the Alexandria database"}, "ground_state": {"method": "r²SCAN+rVV10", "program": "dft", "energy_above_hull_meV_per_atom": 90, "band_gap_eV": 0.73, "band_gap_with_spin_orbit_eV": 0.63, "magnetic_order": "none"}, "run_times": {"this_property": ["HSE06 single point with band energies, 2 runs (8 atoms): 17 s (18 k-points, bands at 1 k-point) and 31 s (54 k-points, bands at 8 k-points) on 16 vCPUs (AMD EPYC).", "HSE06+SOC single point with band energies (8 atoms, 18 k-points, bands at 1 k-point): 89 s on 16 vCPUs (AMD EPYC).", "Together these used 37 vCPU-minutes."]}}